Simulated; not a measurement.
{"formula": "MgHgCd2Se4", "space_group": "I-42m", "property": "dielectric response", "method": {"name": "r²SCAN perturbation theory for the field, and r²SCAN+rVV10 finite displacements for the vibrations, at 0 K", "program": "dft", "known_error": "In our tests against measurements, in r²SCAN, electronic permittivities of main-group and closed-shell compounds were typically 4% too high (65 crystals), and static ones under 20 were 4% off (85, mostly measured at room temperature)."}, "notes": ["In our tests on crystals that have gaps under 1.5 eV and no Pb or Bi, the electronic permittivity was up to 40% off.", "The indices and the reflectance, at normal incidence, hold well below the gap and above the vibrations, and the polarisability is by Clausius and Mossotti's relation. A single permittivity is a mean over directions, and the single index and the reflectance follow from the mean electronic permittivity. The principal indices are listed lowest first, and the birefringence is their spread.", "Tensors have x along a and y in the plane of a and b, and a Born tensor is that of the atom at its site's listed position, with a row for each direction of the field.", "The listed frequencies are harmonic, at Γ and transverse, with each degenerate set given once. Stability away from Γ wasn't calculated.", "The static permittivity is for a cell that keeps its shape, so it leaves out any part from a piezoelectric strain.", "The values leave out spin–orbit coupling.", "The remaining notes are on the crystal's structure and ground state.", "Without spin–orbit coupling, a narrow gap in r²SCAN+rVV10 of a compound of Sb, Te, Hg or Tl can be too wide as well as too narrow.", "With spin–orbit coupling a gap in r²SCAN+rVV10 is usually too narrow, so it needn't be nearer the real one than the gap without."], "caution": "Some of these results are doubtful; see the notes after them.", "structure": {"cell": {"a": 6.058, "c": 12.167}, "sites": [["Mg", "2a", 0, 0, 0], ["Hg", "2b", 0, 0, 0.5], ["Cd", "4d", 0, 0.5, 0.25], ["Se", "8i", 0.2424, 0.2424, 0.1233]], "relaxed_in": "r²SCAN+rVV10", "starting_structure": "a calculated one from the Alexandria database"}, "values": {"static_permittivity": 11.1, "electronic_permittivity": 6.5, "ionic_permittivity": 4.57, "refractive_index": 2.55, "principal_refractive_indices": [2.545, 2.545, 2.556], "birefringence": 0.011, "reflectance_below_the_gap": 0.19, "electronic_polarisability_Å3_per_formula_unit": 34.5, "static_permittivity_tensor": [[10.7, 0, 0], [0, 10.7, 0], [0, 0, 11.7]], "electronic_permittivity_tensor": [[6.48, 0, 0], [0, 6.48, 0], [0, 0, 6.53]], "born_charges_e": [{"site": "Mg", "mean": 1.9, "tensor": [[2.0, 0, 0], [0, 2.0, 0], [0, 0, 1.71]]}, {"site": "Hg", "mean": 2.64, "tensor": [[2.59, 0, 0], [0, 2.59, 0], [0, 0, 2.74]]}, {"site": "Cd", "mean": 2.24, "tensor": [[2.22, -0.35, 0], [0.35, 2.22, 0], [0, 0, 2.29]]}, {"site": "Se", "mean": -2.26, "tensor": [[-2.26, -0.04, 0.05], [-0.04, -2.26, 0.05], [0.05, 0.05, -2.26]]}], "infrared_active_frequencies_cm-1": [31, 42, 67, 130, 154, 160, 171, 179, 278, 289], "permittivity_that_each_adds": [0.25, 0.69, 0.32, 0.87, 0.05, 0.84, 0.61, 0.34, 0.45, 0.16], "other_optical_frequencies_cm-1": [49, 163, 168, 175, 195], "highest_polar_longitudinal_frequency_cm-1": 302}, "ground_state": {"method": "r²SCAN+rVV10", "program": "dft", "energy_above_hull_meV_per_atom": 18, "magnetic_order": "none"}, "notes_on_the_results": {"notes": ["The least direct gap is only 1.11 eV in r²SCAN, whose gaps are usually too narrow, so the electronic permittivity and the figures that follow from it may be too large. In our tests r²SCAN's ε∞ was 7% above measurement in GaAs, but 29% in Cu₂O, whose band edge has d states.", "Of the 4.57 that the ions add to the mean permittivity, 0.87 comes from the vibration at 130 cm⁻¹ (kinetic energy 40% Se, 32% Cd and 24% Hg), 0.84 from that at 160 cm⁻¹ (70% Se and 25% Cd) and 0.69 from that at 42 cm⁻¹ (57% Hg and 29% Se). The lowest vibration that adds 0.1 or more is at 31 cm⁻¹ (46% Hg, 33% Cd and 21% Se), and adds 0.25. The polar vibrations' mean frequency, weighted by what each adds and taken over inverse squares, is 74 cm⁻¹.", "The lowest optical vibration's kinetic energy is 46% Hg, 33% Cd and 21% Se, and the highest one's 81% Mg and 19% Se."]}, "run_times": {"this_property": ["r²SCAN+rVV10 finite-difference Γ-point phonons with their ground state (8 atoms, 5×5×5 k-mesh): 66 s on 16 vCPUs (AMD EPYC).", "r²SCAN DFPT permittivity and Born charges with their ground state (8 atoms, 5×5×5 k-mesh, 8×8×8 k-mesh for the density and further k-points of its own for the field's response): 44 s on 16 vCPUs (AMD EPYC).", "Together these used 29 vCPU-minutes."]}}